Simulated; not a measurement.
{"formula": "Ti5MoIr4", "space_group": "P4/mmm", "property": "relaxed structure and formation energy", "method": {"name": "r²SCAN", "program": "dft", "known_error": "On alloys and other crystals with few anions or none in our tests, it missed measured formation enthalpies by 0.05 eV per atom and volumes by 1.5% on average. Its competing phases and elements may have used any of our builds. Put on one zero, their energies agreed within 0.13 meV per atom in nine of ten, but about one magnetic run in fifty ended in another state."}, "notes": ["A learned potential took the relaxation's first steps, and DFT finished it. No distortion of lower symmetry was looked for, except any that an order of spins or orbitals brings, so the crystal may be unstable against one.", "The values with spin–orbit coupling rest on a further run, with no atom moved. All the others leave it out.", "The hull is built from a list of measured and predicted phases of these elements, in the same method. Most of those were relaxed by a learned potential and then loosely by DFT, which in a few left the potential's cell as it was.", "In our tests the cohesive energies of 22 transition metals missed by 0.4 eV per atom on average, and a compound carries its elements' errors in proportion.", "The states at the Fermi level are averaged over about 0.1 eV.", "A label such as Ti1 counts that element's sites, in the structure's order.", "The formation energy is relative to ω-Ti (lower in r²SCAN than its usual form), bcc Mo and fcc Ir.", "Our list of phases has no other structure of this formula, so none was compared."], "structure": {"cell": {"a": 3.146, "c": 15.199}, "sites": [["Ti", "1a", 0, 0, 0], ["Ti", "2g", 0, 0, 0.1993], ["Ti", "2g", 0, 0, 0.4017], ["Mo", "1d", 0.5, 0.5, 0.5], ["Ir", "2h", 0.5, 0.5, 0.0978], ["Ir", "2h", 0.5, 0.5, 0.2941]], "relaxed_in": "r²SCAN", "before_relaxation": {"source": "a calculated one from the Alexandria database", "space_group": "P4/mmm", "cell": {"a": 3.166, "c": 15.21}, "sites": [["Ti", "1a", 0, 0, 0], ["Ti", "2g", 0, 0, 0.1994], ["Ti", "2g", 0, 0, 0.4013], ["Mo", "1d", 0.5, 0.5, 0.5], ["Ir", "2h", 0.5, 0.5, 0.0982], ["Ir", "2h", 0.5, 0.5, 0.2946]]}}, "values": {"formation_energy_eV_per_atom": -0.784, "energy_above_hull_meV_per_atom": 98, "cohesive_energy_eV_per_atom": 6.54, "band_gap_eV": 0.0, "states_at_fermi_level_per_eV_per_atom": 0.85, "unenhanced_sommerfeld_coefficient_mJ_per_K2_per_mol_of_atoms": 2.0, "density_g_per_cm3": 12.19, "volume_Å3_per_atom": 15.04, "magnetic_order": "none", "formation_energy_with_spin_orbit_eV_per_atom": -0.78, "band_gap_with_spin_orbit_eV": 0.0, "states_at_fermi_level_with_spin_orbit_per_eV_per_atom": 0.84, "dimensions_of_bonding": 3, "is_polar": false, "nearest_neighbours_Å": {"Ti–Ir": 2.65, "Ti–Mo": 2.68}, "neighbours": {"Ti1": "8 Ir at 2.68 Å and 6 Ti (2 at 3.03 and 4 at 3.15 Å)", "Ti2": "8 Ir (4 at 2.65 and 4 at 2.71 Å) and 6 Ti (1 at 3.03, 1 at 3.08 and 4 at 3.15 Å)", "Ti3": "4 Mo at 2.68 Å, 4 Ir at 2.76 Å and 6 Ti (1 at 2.99, 1 at 3.08 and 4 at 3.15 Å)", "Mo": "8 Ti at 2.68 Å, 2 Ir at 3.13 Å and 4 Mo at 3.15 Å", "Ir1": "8 Ti (4 at 2.68 and 4 at 2.71 Å) and 6 Ir (1 at 2.97, 1 at 2.98 and 4 at 3.15 Å)", "Ir2": "8 Ti (4 at 2.65 and 4 at 2.76 Å), 5 Ir (1 at 2.98 and 4 at 3.15 Å) and 1 Mo at 3.13 Å"}, "lowest_mixture_of_other_formulas": [{"formula": "Ti4MoIr3", "space_group": "I4/mmm", "share_of_atoms": 0.8, "formation_energy_eV_per_atom": -0.863, "structure_is_from": "Alexandria"}, {"formula": "TiIr", "space_group": "Cmmm", "share_of_atoms": 0.2, "formation_energy_eV_per_atom": -0.957, "structure_is_from": "OQMD"}], "energy_above_that_mixture_meV_per_atom": 98}, "notes_on_the_results": {"notes": ["No lower state came from starting with parallel or opposed spins. The first, coarse run had moments, which died in the relaxation."]}, "run_times": {"relaxation_and_ground_state": ["The learned potential PET-MAD, first guess at the structure, which DFT may not use (10 atoms): 14 s on 4 vCPUs (AMD EPYC).", "r²SCAN single point, 16 runs (10 atoms): from 15 s (64 k-points, spin-polarised) to 45 s (256 k-points, spin-polarised, light settings) on 4 vCPUs, summing to 7.0 min.", "r²SCAN single point, 4 runs (20 atoms, 128 k-points, spin-polarised, light settings): 15 to 55 s each on 16 vCPUs (Intel Xeon), summing to 1.9 min.", "r²SCAN relaxation, 2 runs (10 atoms, 288 k-points, spin-polarised, 6 steps): 22 to 33 s each on 16 vCPUs (Intel Xeon).", "r²SCAN single point with band energies (10 atoms, 324 k-points, bands at 162 k-points): 10 s on 16 vCPUs (Intel Xeon).", "r²SCAN single point with density of states (10 atoms, 162 k-points, 1,296-point k-mesh for the density of states): 29 s on 4 vCPUs (Intel Xeon).", "r²SCAN+SOC single point with density of states (10 atoms, 162 k-points, 1,296-point k-mesh for the density of states): 20 s on 16 vCPUs (AMD EPYC).", "Together these used 84 vCPU-minutes."]}}